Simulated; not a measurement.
{"formula": "Ag2HgPdCl6", "space_group": "P-1", "property": "Bader charges", "method": {"name": "r²SCAN+rVV10, with Bader's analysis of the density", "program": "our DFT code", "known_error": "In our tests on over 100 crystals, our DFT code's and VASP's mean charges of an element differed by 0.01 e in the median, and by about 0.3 e at most, in perchlorates, where our DFT code's match a calculation with all the electrons."}, "notes": ["Sites are numbered by element in the order of the structure's list, and are given only where an element's atoms differ by 0.05 e or more.", "A Bader charge is not an oxidation state: in a salt it's usually smaller, and in an alloy it also counts how the atoms share the space.", "Our own script averages the atoms' charges, and gives any maximum of the density on a bond between two like atoms of a non-metal or metalloid to those atoms.", "The values leave out spin–orbit coupling.", "The remaining notes are on the crystal's structure and ground state.", "r²SCAN+rVV10 puts Cu's and Ag's filled d levels too high, so such a compound's gap is typically 1 to 2 eV too narrow, and can close."], "caution": "The crystal's structure or ground state is in some doubt; see the notes after the results.", "values": {"mean_charges_e": {"Ag": 0.58, "Hg": 0.92, "Pd": 0.66, "Cl": -0.46}, "charges_of_unlike_sites_e": {"Cl1": -0.42, "Cl2": -0.47, "Cl3": -0.47}, "mean_basin_volumes_Å3": {"Ag": 18.6, "Hg": 22.3, "Pd": 16.6, "Cl": 26.2}}, "structure": {"cell": {"a": 6.088, "b": 6.157, "c": 7.492, "alpha": 67.93, "beta": 82.25, "gamma": 65.37}, "sites": [["Ag", "2i", 0.2306, 0.5314, 0.5118], ["Hg", "1a", 0, 0, 0], ["Pd", "1f", 0.5, 0, 0.5], ["Cl", "2i", 0.1009, 0.5635, 0.1863], ["Cl", "2i", 0.2371, 0.8271, 0.6833], ["Cl", "2i", 0.4428, 0.8966, 0.2477]], "relaxed_in": "r²SCAN+rVV10", "starting_structure": "a calculated one from the Alexandria database"}, "ground_state": {"method": "r²SCAN+rVV10", "program": "our DFT code", "energy_above_hull_meV_per_atom": 37, "magnetic_order": "none"}, "notes_on_the_results": {"notes": ["The remaining notes are on the crystal's structure and ground state.", "The crystal's relaxation moved far from the starting structure."]}, "run_times": {"this_property": ["Our DFT code, r²SCAN+rVV10 single point with Bader charges (10 atoms, 180 k-points): 19 s on 16 vCPUs (Intel Xeon)."]}}